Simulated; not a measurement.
{"formula": "MgSc2S4", "space_group": "Pnma", "property": "band gap", "method": {"name": "HSE06, without phonons or spin–orbit coupling, but for the values that name the coupling", "program": "dft", "known_error": "In our tests on 150 semiconductors to which it gave 1 to 4 eV, HSE06 missed the measured gap by 0.3 eV on average, and was up to about 1 eV too narrow in ionic ones."}, "values": {"band_gap_eV": 2.79, "gap_type": "direct", "valence_top_at": "Γ", "conduction_bottom_at": "Γ", "least_direct_gap_eV": 2.79, "band_gap_with_spin_orbit_eV": 2.78}, "measured": ["Measured on Mg(ScS2)2 (Fd-3m): band gap 3.0 eV (powder, 300 K, optical)."], "structure": {"cell": {"a": 12.757, "b": 7.43, "c": 6.304}, "sites": [["Mg", "4c", 0.0973, 0.25, 0.4222], ["Sc", "4a", 0, 0, 0], ["Sc", "4c", 0.2654, 0.25, 0.9966], ["S", "4c", 0.089, 0.25, 0.7976], ["S", "4c", 0.4249, 0.25, 0.2494], ["S", "8d", 0.1715, 0.5015, 0.2277]], "relaxed_in": "r²SCAN", "starting_structure": "a calculated one from the Alexandria database"}, "ground_state": {"method": "r²SCAN", "program": "dft", "energy_above_hull_meV_per_atom": 65, "band_gap_eV": 2.08, "magnetic_order": "none"}, "notes_on_the_results": {"notes": ["The gap with spin–orbit coupling is HSE06's, less the 0.01 eV that the coupling takes from the gap in r²SCAN on this structure.", "The remaining notes are on the crystal's structure and ground state.", "The crystal lies 65 meV per atom above another structure of this formula, a measured one (COD 1536490) in space group Fd-3m."]}, "run_times": {"this_property": ["HSE06 single point with band energies (28 atoms, 18 k-points, bands at 7 k-points): 37 s on 32 vCPUs (Intel Xeon).", "r²SCAN+SOC single point with band energies (28 atoms, 18 k-points, with a search for the band edges over many further k-points): 24 s on 16 vCPUs (Intel Xeon).", "Together these used 26 vCPU-minutes.", "Of these, the runs added for a study of the band edges with spin–orbit coupling (methods run: r²SCAN+SOC) used 6.4 vCPU-minutes.", "A calculation may also rest on runs that weren't added for it."]}}